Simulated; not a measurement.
{"formula": "Y6CoI10", "space_group": "P-1", "property": "a calculation that gave no result", "of": {"calculation": "a fit to the energies of spin orders", "settings": {"transition": "Curie"}}, "method": {"name": "a fit to the energies of spin orders, for the crystal as relaxed in r²SCAN+rVV10", "program": "The DFT code for the ground state"}, "notes": ["The remaining notes are on the crystal's structure and ground state.", "Without a U, the gap in r²SCAN+rVV10 of a compound with moments on an open d shell can be several times too narrow.", "r²SCAN+rVV10 can choose the wrong magnetic order, or give one to a crystal that really has none."], "caution": "The crystal's structure or ground state is in some doubt; see the notes after the results.", "structure": {"cell": {"a": 7.581, "b": 9.44, "c": 9.558, "alpha": 107.65, "beta": 97.23, "gamma": 104.99}, "sites": [["Y", "2i", 0.0295, 0.7266, 0.9195], ["Y", "2i", 0.113, 0.0401, 0.7577], ["Y", "2i", 0.3517, 0.1257, 0.1661], ["Co", "1a", 0, 0, 0], ["I", "2i", 0.0872, 0.3741, 0.8164], ["I", "2i", 0.2112, 0.7325, 0.6447], ["I", "2i", 0.2699, 0.0918, 0.4679], ["I", "2i", 0.3591, 0.4607, 0.2772], ["I", "2i", 0.451, 0.8084, 0.0934]], "relaxed_in": "r²SCAN+rVV10", "starting_structure": "a calculated one from the Materials Project"}, "ground_state": {"method": "r²SCAN+rVV10", "program": "dft", "energy_above_hull_meV_per_atom": 1, "magnetic_order": "ferrimagnetic", "kind_of_order_is_decided_in_this_method": false}, "notes_on_the_results": {"notes": ["The calculation in r²SCAN+rVV10 gave no ordering temperature. The couplings were to be fitted to the energies of collinear orders. 12 runs were made, in cells of up to 34 atoms, of which 12 are left out, for moments that changed their sizes or directions. That leaves too few to fix the couplings, so there are no values. Spins that turn over or change size with their order don't follow a Heisenberg model.", "The remaining notes are on the crystal's structure and ground state.", "The magnetic order is undecided, since the lowest states are too close to rank with confidence.", "The gap depends on the order: in r²SCAN+rVV10 and on the same k-points, another state, with opposed spins and no net moment, has a gap that is 0.10 eV wider."]}, "run_times": {"this_calculation": ["r²SCAN+rVV10 single point, 12 runs (34 atoms, spin-polarised): from 38 s (18 k-points) to 71 s (24 k-points) on 16 vCPUs (AMD EPYC), summing to 11 min."]}}